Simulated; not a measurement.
{"formula": "C2H11N9O8", "space_group": "Cc", "property": "band gap", "method": {"name": "HSE06, without phonons or spin–orbit coupling, but for the values that name the coupling", "program": "dft", "known_error": "In our tests on crystals of molecules or rare-gas atoms, HSE06's gap was 2 to 4.6 eV narrower than our G₀W₀'s and 3.8 narrower than one measured band gap, though 0.3 above one edge of absorption."}, "notes": ["The nitrate ion also absorbs light near 4.1 eV, by an excitation within the ion, which a band gap leaves out (in water at 303 nm: Holliman et al., 2017, Sci. Rep. 7, 11105).", "Coordinates of k are in the reciprocal axes of the conventional cell."], "structure": {"cell": {"a": 12.892, "b": 6.548, "c": 13.777, "beta": 116.66}, "sites": [["C", "4a", 0, 0.0956, 0], ["C", "4a", 0.2308, 0.2102, 0.5605], ["H", "4a", 0.0086, 0.0034, 0.1456], ["H", "4a", 0.0181, 0.2021, 0.871], ["H", "4a", 0.0857, 0.3558, 0.5394], ["H", "4a", 0.1331, 0.2609, 0.9974], ["H", "4a", 0.0996, 0.3169, 0.4193], ["H", "4a", 0.126, 0.1468, 0.1526], ["H", "4a", 0.2296, 0.2597, 0.7061], ["H", "4a", 0.3529, 0.1329, 0.7116], ["H", "4a", 0.358, 0.4275, 0.9757], ["H", "4a", 0.3807, 0.0609, 0.5686], ["H", "4a", 0.3538, 0.4573, 0.3593], ["O", "4a", 0.0053, 0.4631, 0.2762], ["O", "4a", 0.0164, 0.4506, 0.6291], ["O", "4a", 0.155, 0.3691, 0.7871], ["O", "4a", 0.1677, 0.1232, 0.344], ["O", "4a", 0.2708, 0.3131, 0.2163], ["O", "4a", 0.2938, 0.3183, 0.0695], ["O", "4a", 0.3348, 0.0267, 0.895], ["O", "4a", 0.4355, 0.4063, 0.2242], ["N", "4a", 0.0504, 0.0733, 0.1072], ["N", "4a", 0.0516, 0.2053, 0.953], ["N", "4a", 0.0601, 0.4523, 0.7316], ["N", "4a", 0.1302, 0.2968, 0.5006], ["N", "4a", 0.2638, 0.0705, 0.4116], ["N", "4a", 0.2748, 0.2017, 0.6673], ["N", "4a", 0.2998, 0.1246, 0.5186], ["N", "4a", 0.3334, 0.3452, 0.1701], ["N", "4a", 0.398, 0.4929, 0.4392]], "relaxed_in": "r²SCAN+rVV10", "starting_structure": "a measured one from the Crystallography Open Database"}, "values": {"band_gap_eV": 4.68, "gap_type": "indirect, but nearly direct", "valence_top_at": "Γ", "conduction_bottom_at": "zone-boundary point k = (1, 0, 0)", "least_direct_gap_eV": 4.71, "least_direct_gap_at": "zone-boundary point k = (1, 0, 0)", "band_gap_with_spin_orbit_eV": 4.68}, "ground_state": {"method": "r²SCAN+rVV10", "program": "dft", "energy_above_hull_meV_per_atom": 390, "band_gap_eV": 3.39, "magnetic_order": "none"}, "notes_on_the_results": {"notes": ["Spin–orbit coupling doesn't change the gap in r²SCAN on this structure, and so is taken not to change HSE06's."]}, "run_times": {"this_property": ["HSE06 single point with band energies (60 atoms, 15 k-points, bands at 5 k-points): 26 s on 16 vCPUs (AMD EPYC).", "r²SCAN single point, 2 runs (60 atoms): 10 s (25 k-points) and 17 s (100 k-points) on 16 vCPUs (AMD EPYC).", "r²SCAN single point with band energies, 2 runs (60 atoms, 25 k-points): 20 s (bands at 19 k-points) and 24 s (bands at 64 k-points) on 16 vCPUs (AMD EPYC).", "r²SCAN+SOC single point with band energies (60 atoms, 25 k-points, with a search for the band edges over many further k-points): 90 s on 16 vCPUs (AMD EPYC).", "Together these used 50 vCPU-minutes.", "Of these, the runs added for a study of the band edges with spin–orbit coupling (methods run: r²SCAN, r²SCAN+SOC) used 43 vCPU-minutes.", "A calculation may also rest on runs that weren't added for it."]}}